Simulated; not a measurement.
{"formula": "PbZr3O8", "space_group": "I-42m", "property": "surface energy and band edges", "of": {"face": "(1 1 4)", "terminations": ["half a plane of O, with 2 O (out of 3 O) at 0.61 Å and PbZr at 0.84 Å beneath it as cut", "O (out of 3 O), with O at 0.19 Å, half a plane of O at 0.62 Å and 2 Zr at 0.89 Å beneath it as cut"]}, "method": {"name": "r²SCAN on a slab, with HSE06 for the band edges that are marked so", "program": "dft", "known_error": "In our tests on ten faces, ionisation energies were on average 0.4 eV off in HSE06 and 0.8 in r²SCAN, and up to 1.1 and 1.7 too low (MgO), and seven faces' affinities 0.3 and 0.4 eV off on average, and up to 0.9 and 1.2; the surface energy is untested."}, "notes": ["The band edges are the crystal's own, and leave out the face's states in the gap, which either side may hold.", "The cut isn't flat, but goes round some atoms.", "The cut breaks 18.3 Zr–O (2.08 to 2.43 Å) and 6.1 Pb–O (2.08 to 2.59 Å) bonds per nm², for the two new faces together.", "The slab's two sides differ, so its energy and stress are their means, and any pair of numbers is in the order of the terminations.", "The slab is bare and stoichiometric. A learned potential (PET-OMat) chose its cut and starting positions, from which r²SCAN relaxed it, with its middle held. A reconstruction may have been missed.", "The remaining notes are on the crystal's structure and ground state.", "The gap in r²SCAN is typically 20 to 30% too narrow, by our tests."], "structure": {"cell": {"a": 5.143, "c": 10.653}, "sites": [["Pb", "2a", 0, 0, 0], ["Zr", "2b", 0, 0, 0.5], ["Zr", "4d", 0, 0.5, 0.25], ["O", "8i", 0.2284, 0.2284, 0.3429], ["O", "8i", 0.2474, 0.2474, 0.0982]], "relaxed_in": "r²SCAN", "starting_structure": "a guess, made by putting other elements into another crystal's structure, and relaxing or resizing it with learned potentials", "slab": {"atoms": 96, "thickness_A": 17.2, "surface_cell": {"a": 7.27, "b": 9.72, "gamma": 68.0}}}, "values": {"mean_surface_energy_J_per_m2": 1.1, "ionisation_energy_eV": [7.89, 7.84], "electron_affinity_eV": [5.22, 5.17], "ionisation_energy_hse06_eV": [8.52, 8.51], "electron_affinity_hse06_eV": [4.93, 4.92], "filled_surface_states_above_valence_top_eV": 0.7, "empty_surface_states_below_conduction_bottom_eV": 0.38, "mean_tensile_surface_stress_averaged_over_directions_N_per_m": 3.5, "outer_atoms_move_out_from_slab_middle_A": [{"O": 0.09}, {"O": -0.01}]}, "ground_state": {"method": "r²SCAN", "program": "dft", "energy_above_hull_meV_per_atom": 45, "magnetic_order": "none"}, "notes_on_the_results": {"notes": ["The values leave out spin–orbit coupling, which takes the crystal's gap from 2.67 to 2.69 eV, and can move both band edges."]}, "run_times": {"this_property": ["The learned potential PET-OMat, first guess at the structure, which DFT may not use (12 atoms): 14 s on 4 vCPUs (AMD EPYC).", "The learned potential PET-OMat, screening and relaxations of candidate slabs, 3 runs (at most 128 atoms): from 1.9 min (1 face) to 4.8 min (12 faces) on 16 vCPUs (Intel Xeon), summing to 9.3 min.", "r²SCAN single point, 8 runs: from 8 s (12 atoms, 80 k-points) to 37 s (36 atoms, 16 k-points, cell with vacuum) on 4 vCPUs (AMD EPYC), summing to 2.6 min.", "r²SCAN single point, 7 runs (cell with vacuum): from 11 s (60 atoms, 4 k-points) to 43 s (96 atoms, 9 k-points) on 16 vCPUs (AMD EPYC), summing to 3.1 min.", "r²SCAN relaxation in a fixed cell, 6 runs (cell with vacuum): from 13 s (24 atoms, 16 k-points, 6 steps) to 86 s (96 atoms, 9 k-points, 7 steps) on 16 vCPUs (AMD EPYC), summing to 3.9 min.", "r²SCAN single point with band energies, 3 runs (cell with vacuum): from 13 s (36 atoms, 16 k-points, bands at 24 k-points) to 1.9 min (96 atoms, 9 k-points, bands at 15 k-points) on 16 vCPUs (AMD EPYC), summing to 3.1 min.", "r²SCAN single point with band energies (12 atoms, 75 k-points, bands at 1 k-point): 6 s on 4 vCPUs (AMD EPYC).", "HSE06 single point with band energies (12 atoms, 75 k-points, bands at 1 k-point): 12 s on 16 vCPUs (AMD EPYC).", "HSE06 single point, 3 runs (cell with vacuum): from 24 s (24 atoms, 9 k-points) to 63 s (60 atoms, 4 k-points) on 16 vCPUs (AMD EPYC), summing to 2.1 min.", "Together these used 6.0 vCPU-hours.", "These runs were for 3 cuts of its faces together."]}}